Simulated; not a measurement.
{"film": "hydrogenated amorphous silicon carbonitride (SiCN:H) with 21% H", "guest": "Ge", "method": "Plane-wave PAW DFT in our DFT code, at Γ, in fixed periodic cells with one added atom of the guest. Many starts were proposed by a learned potential, and r²SCAN found every structure here, with a cutoff of 330 eV, coarse grids and a held total spin. Energies are single points at those structures, with a free spin and the program's search for lower electronic states, in r²SCAN, r²SCAN+rVV10 and PBEsol at 570 eV, and in HSE06 and DD-PBE0 at 510 eV. (The cutoffs are smooth, and the program's warnings quote their upper ends, 10% higher.) Another method may prefer another site, spin or path than r²SCAN's. DD-PBE0 is PBE0 with 1/ε∞ of exact exchange, here 0.23. A full shell with a wide gap was tested for a magnetic state only in r²SCAN. There is no spin–orbit coupling, and no thermal or zero-point term. A cell's highest filled and lowest empty Kohn–Sham levels are given where they lie at the guest, shifted for its images, which can put them outside the gap.", "cells": "The film is modelled by 5 periodic cells, with no surface, which were chosen from 12 for a low energy and a wide gap. Each was built from chosen groups, with no dangling bond, by Wooten, Winer and Weaire's bond switching on our own rough springs, at a chosen 2.35 g/cm³, so its chemistry is assumed, and a deposited film has more defects. The learned potential PET-MAD-S 1.6 then relaxed each, with or without a brief anneal, and kept whichever of 60 or more local disturbances lowered it, and r²SCAN+rVV10 relaxed it to zero stress. This record uses 2 of them. Once relaxed, the first has one twofold N.", "check_against_measurements": "We found no measured energy of solution or charge level to check these against. Ten ions' bonds in silica, two silicate glasses and As₂Se₃ were a mean of 3.7% from those in X-ray absorption, and mostly too long, which missed our mark of 3%. The measured ions have compensating charges nearby, which these lack, and six are in a glass of another composition.", "known_errors": "Cells scatter by a median 0.14 eV, and in 10 trials another seed's first search moved the stablest energy by a mean of 0.15 eV (each about 6% of a typical one), and at worst by 0.65 eV. In cells four times as large, 9 energies at charge +1 moved by a mean of 0.02 eV (about 1%), 16 at +2 by 0.10 eV (2%), and 10 at higher charges by 0.25 eV (5%), and at worst by 0.53 eV. About a tenth of charged sites have a potential that is centred away from the guest, and can be further off. VASP's r²SCAN, at the same structures, differed from 21 energies of solution by a mean of 0.04 eV (1.5%). A search twice as hard found a site over 0.1 eV lower for 16 of 81 charges, and ended that much higher for 3. Real films have rarer and deeper sites, and other defects, than a few small cells do, and their density may differ.", "film_alone": {"atoms_in_a_cell": {"Si": 46, "N": 32, "C": 26, "H": 28}, "density_g_per_cm3": 2.51, "r²SCAN_permittivity_at_Γ_as_a_median_of_three_cells": {"static": 7.48, "optical": 4.29}, "gap_at_Γ_eV": {"r²SCAN": 3.16, "r²SCAN+rVV10": 3.14, "PBEsol": 2.68, "HSE06": 3.91, "DD-PBE0": 4.5}, "flaws_summed_over_these_cells": {"N with 2 bonds": 1, "C with 5 bonds": 1, "Si with 5 bonds": 1, "N with 4 bonds": 1}}, "definitions": "An energy of solution is that of moving one atom from its own crystal (diamond-type Ge, relaxed in each semilocal method on a dense mesh), or from the vacuum, to the lowest site found in a cell. Any electrons go to or from the middle of that method's gap. A real contact sets another Fermi level, and each eV higher adds the charge × 1 eV, so a negative energy needn't mean that the metal dissolves. A charge is the whole cell's, and needn't be the guest's oxidation state. Its images are corrected by Kumagai and Oba's scheme. Charges from 0 to +4 were tried. A learned potential relaxed over 100 starts in a cell, in its voids and its bonds, and at each charge r²SCAN relaxed the lowest few and some others. The guest replaces no atom, so a slow reaction with the film could end lower. A charge has values only if r²SCAN leaves no loose electron, hole or spin in the film in at least half of the cells, though the film's own bonds may take up or give a pair of electrons. A level under 0 or over the gap lies in a band. Two of the film's atoms count as bonded up to 0.33 Å over their covalent radii's sum, unless both are Si, Ge, B or P and they share two or more N, O or C neighbours. A bond is listed as broken or made only if their distance also changes by over 0.5 Å, and a metal's contacts with metals, Si or Ge aren't listed.", "stablest_charge_at_mid-gap": {"r²SCAN": "0", "r²SCAN+rVV10": "0", "PBEsol": "0", "HSE06": "0", "DD-PBE0": "0"}, "references'_moments_μB": {"the_free_atom": 2.0}, "mean_charge_levels_over_the_valence_edge_eV": {"r²SCAN": {"+4/+2": -0.39, "+1/0": 0.87}, "r²SCAN+rVV10": {"+4/+2": -0.4, "+2/+1": 0.51, "+1/0": 0.85}, "PBEsol": {"+4/+2": -0.41, "+2/+1": 0.53, "+1/0": 0.6}, "HSE06": {"+4/+2": 0.19, "+2/+1": 1.0, "+1/0": 1.39}, "DD-PBE0": {"+4/+2": 0.47, "+2/+1": 1.31, "+1/0": 1.67}}, "methods_agree_on": {"the_stablest_charge": true, "the_sign_from_its_crystal": true, "the_sign_from_the_free_atom": true}, "by_charge": {"+3": {"mean_from_its_crystal_eV": {"r²SCAN": 3.81, "r²SCAN+rVV10": 3.62, "PBEsol": 3.34}, "mean_from_the_free_atom_eV": {"r²SCAN+rVV10": -0.44, "PBEsol": -0.81, "HSE06": -0.36, "DD-PBE0": -0.33}, "r²SCAN_lowest_sites": {"cell 1": {"charge_correction_in_that_eV": 1.84, "film's_bonds_changed": {"broken": {"Si–N": 2, "Si–H": 1, "Si–C": 1, "C–H": 1}, "made": {"Si–C": 1, "Si–N": 2, "N–H": 2}}, "neighbours_Å": "C 1.98, N 2.00, Si 2.36", "guest's_Bader_charge_e": 0.7, "cell's_moment_μB": 1.0, "guest's_Hirshfeld_moment_μB": 0.42, "highest_filled_level": {"over_the_film's_valence_edge_eV": -0.13, "share_on_the_guest": 0.36}, "lowest_empty_level": {"over_the_film's_valence_edge_eV": 0.99, "share_on_the_guest": 0.33}}, "cell 2": {"from_its_crystal_eV": 4.73, "charge_correction_in_that_eV": 1.74, "film's_bonds_changed": {"broken": {"Si–N": 2, "Si–C": 3}, "made": {"Si–N": 2, "C–C": 1}}, "neighbours_Å": "C 1.97, C 2.17, Si 2.36", "guest's_Bader_charge_e": 0.88, "cell's_moment_μB": 1.0, "guest's_Hirshfeld_moment_μB": 0.44, "lowest_empty_level": {"over_the_film's_valence_edge_eV": -0.21, "share_on_the_guest": 0.32}}}}, "+4": {"mean_from_its_crystal_eV": {"r²SCAN": 5.69, "r²SCAN+rVV10": 5.5, "PBEsol": 5.04}, "mean_from_the_free_atom_eV": {"r²SCAN": 1.81, "r²SCAN+rVV10": 1.44, "PBEsol": 0.89, "HSE06": 1.37, "DD-PBE0": 1.4}, "r²SCAN_lowest_sites": {"cell 1": {"charge_correction_in_that_eV": 3.37, "film's_bonds_changed": {"broken": {"Si–N": 2, "Si–H": 1, "Si–C": 1, "C–H": 1}, "made": {"Si–C": 1, "Si–N": 2, "N–H": 2}}, "neighbours_Å": "N 1.93, C 1.94, N 2.17, Si 2.34", "guest's_Bader_charge_e": 0.9, "cell's_moment_μB": 0}, "cell 2": {"from_its_crystal_eV": 7.28, "charge_correction_in_that_eV": 3.05, "film's_bonds_changed": {"broken": {"Si–N": 2, "Si–C": 4}, "made": {"Si–N": 2, "C–C": 1}}, "neighbours_Å": "C 1.89, C 2.02, Si 2.34", "guest's_Bader_charge_e": 1.02, "cell's_moment_μB": 0, "lowest_empty_level": {"over_the_film's_valence_edge_eV": -0.96, "share_on_the_guest": 0.31}}}}}, "doubts": ["Some of these results are doubtful; see the notes after them."], "notes_on_the_results": {"doubts": ["No lower charge than the stablest was tried.", "At charge 0 in cell 1, the guest binds to or undoes a flaw of the cell's own (C with 5 bonds), which may hold some of the charge, and may be rarer in a real film.", "At charge 0 in cell 1, the film ends 0.73 eV lower in r²SCAN once the guest is taken out again, and that gain isn't counted.", "At charge 0 in cell 2, the guest binds to or undoes a flaw of the cell's own (N with 4 bonds), which may hold some of the charge, and may be rarer in a real film.", "At charge +1 in cell 1, the guest binds to or undoes a flaw of the cell's own (C with 5 bonds), which may hold some of the charge, and may be rarer in a real film.", "At charge +1 in cell 1, the film ends 0.73 eV lower in r²SCAN once the guest is taken out again, and that gain isn't counted.", "At charge +1 in cell 2, the guest binds to or undoes a flaw of the cell's own (N with 4 bonds, Si with 5 bonds), which may hold some of the charge, and may be rarer in a real film.", "At charge +2 in cell 1, the guest binds to or undoes a flaw of the cell's own (C with 5 bonds), which may hold some of the charge, and may be rarer in a real film.", "At charge +2 in cell 1, the film ends 0.73 eV lower in r²SCAN once the guest is taken out again, and that gain isn't counted.", "At charge +2, the cells' sites rank quite differently in PBEsol than in r²SCAN, so the mean there is probably too high, and its levels unsure.", "At charge +3 in cell 2, the guest binds to or undoes a flaw of the cell's own (N with 4 bonds, Si with 5 bonds), which may hold some of the charge, and may be rarer in a real film.", "At charge +4 in cell 2, the guest binds to or undoes a flaw of the cell's own (N with 4 bonds, Si with 5 bonds), which may hold some of the charge, and may be rarer in a real film."]}, "run_times": ["the guest's starting places, by geometry alone, 2 runs: 13 to 16 s each on 4 vCPUs (AMD EPYC 9755).", "relaxations with a learned potential, and not DFT, 20 runs (133 atoms): 5 to 33 s each on one shared H100.", "relaxations at each charge, in r²SCAN at the searches' cutoff, in our DFT code, 2 runs (133 atoms): 106 to 136 s each on one H100.", "single points in r²SCAN, then r²SCAN+rVV10, then PBEsol, with the search for lower states, in our DFT code, 12 runs (132 to 133 atoms): 62 to 333 s each on 8 vCPUs (AMD EPYC, AMD EPYC 9755).", "single points in HSE06, then DD-PBE0, with the search for lower states, in our DFT code, 2 runs (132 atoms): 12 s each on one H200.", "relaxations of the film with the guest taken out, in r²SCAN at the searches' cutoff, in our DFT code, 2 runs (132 atoms): 494 to 533 s each on 4 vCPUs (AMD EPYC 9755).", "single points in r²SCAN, with the search for lower states, in our DFT code, 2 runs (132 atoms): 140 to 244 s each on 8 vCPUs (AMD EPYC 9755).", "single points in HSE06, then DD-PBE0, with the search for lower states, in our DFT code, 10 runs (133 atoms): 14 to 40 s each on one H100.", "the free atom in r²SCAN, in our DFT code (1 atoms): 193 s on 8 vCPUs (AMD EPYC).", "the free atom in r²SCAN+rVV10, in our DFT code (1 atoms): 156 s on 8 vCPUs (AMD EPYC).", "the free atom in PBEsol, in our DFT code (1 atoms): 48 s on 8 vCPUs (AMD EPYC).", "the free atom in HSE06, in our DFT code (1 atoms): 116 s on 8 vCPUs (AMD EPYC).", "the free atom in DD-PBE0, in our DFT code (1 atoms): 99 s on 8 vCPUs (Intel Xeon).", "the guest's own crystal, relaxed in r²SCAN, in our DFT code (2 atoms): 9 s on 8 vCPUs (AMD EPYC).", "the guest's own crystal, relaxed in r²SCAN+rVV10, in our DFT code (2 atoms): 16 s on 8 vCPUs (AMD EPYC).", "the guest's own crystal, relaxed in PBEsol, in our DFT code (2 atoms): 8 s on 8 vCPUs (AMD EPYC)."]}